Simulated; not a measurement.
{"material": "amorphous SiO₂/largely crystalline HfO₂ with an oxide layer of 75% P and 25% Ba", "family": "dipole layers between amorphous silica and largely crystalline hafnia", "design": {"dopant": "P", "codopant": "Ba", "share": 25}, "added_cations_1e14_per_cm2": {"Ba": 1.81, "P": 5.44}, "method": "Learned potentials made this structure. NEP89 quenched the two films, and PET-MAD relaxed them, and then, with every mass set to 25 u, melted the middle of the stack at 5000 K, held it at 3200 K for 4.5 ps, cooled it to 1400 K in 9 ps and then to 100 K, and relaxed it. r²SCAN at 500 eV (PAW, Γ point, dipole correction) then relaxed it for up to 12 steps, towards 0.12 eV/Å. Atoms tagged 0 stayed where the potentials put them, and those tagged 2 moved as one body. The undoped stacks' and crystalline oxides' values were calculated beforehand in the DFT code, with the same PAW files. A threshold shift is the vacuum step of a blank, which is the same stack with a layer of HfO₂, less this stack's. In trials with P alone, no chain of bonds joined the silica to the hafnia in 3 of 16 cells. The shift of such a cell is that of two separate faces with the oxide between them, and not of a bonded gate stack.", "check_against_measurements": "This method missed its check: for six elements, differences between mean shifts were 0.32 V off, where 0.25 was allowed and predicting no change gives 0.44. That supports a large change's direction, and not its size. The other quantities are unchecked. No measured shift was compared for Ba. No measured shift was compared for P.", "limits": "There is no silicon channel, gate metal or fixed charge, and the layer was put at the interface by hand. The potentials have no explicit long-range electrostatics. PET-MAD's energies favour large dipoles more than r²SCAN's do, so it probably exaggerates differences between layers. The slab's free faces can set its gap. The melt's height is fixed by an assumed volume for each oxide, which the added thickness mostly repeats.", "note": "This is one small glass. Its step scatters from glass to glass by 0.6 to 1.2 V, depending on the layer, so only the mean of many is a prediction. A state's shares are as the DFT code divides it among the atoms, and another division would give other shares.", "zero_of_the_shifts": "The blank only adds HfO₂ to HfO₂, which should shift nothing, yet its vacuum step lies 0.26 ± 0.05 V from that of the stack with no layer, for an unknown cause. So the zero of these shifts is unsure by about that much, and those from the blank were mostly more negative than the measured ones.", "threshold_shift_of_all_cells_V": {"mean": -0.817, "standard_error": 0.097, "cells": 127, "mean_from_the_stack_with_no_layer": -0.553}, "r2SCAN": {"vacuum_step_hafnia_less_silica_eV": -0.326, "slab_gap_eV": 4.045, "highest_filled_state_shares": {"O": 0.96, "Si": 0.0, "Hf": 0.02, "P": 0.02, "Ba": 0.0}, "lowest_empty_state_shares": {"O": 0.65, "Si": 0.34, "Hf": 0.0, "P": 0.0, "Ba": 0.01}, "threshold_shift_V": -1.267, "largest_force_left_eV_per_angstrom": 0.232, "dopants": {"Ba": {"effective_coordination_number": 5.82, "oxygen_bond_angstrom": 2.76, "share_of_its_oxygens_on_Si": 0.15, "share_of_its_oxygens_on_Hf": 0.46}, "P": {"effective_coordination_number": 3.88, "oxygen_bond_angstrom": 1.537, "share_of_its_oxygens_on_Si": 0.0, "share_of_its_oxygens_on_Hf": 0.62}}, "Si_O_Si_bridges": 48, "oxygens_on_one_Si": 0, "O_O_bonds": 0}, "structure_from_the_learned_potentials": {"cell_angstrom": [10.5, 10.5, 30.0], "elements": "O O O Si O Si O Si O O O Si Si O Si O Si O O Si O O O Si Si O O O Si Si O Si O Si O Si O Si O Si O O Si O Si O O O O Si O O O O O O O O O O Si O Si O Si O O O O O Si O O O O O Hf O Hf Hf Hf Hf O O O O Hf O O Hf O O Hf O O Hf O O Hf O O O Hf O O O O Hf O Hf Hf O O O Hf O Hf O Hf O Hf O O Hf O O O O O O O O O O Hf Hf O Hf O Hf O O Hf O P O O P O P O Ba O P O O P O O P O Ba O O O O O O O", "tags": "0001011001011100000101101101110001101010100110110100101011000011010100011111211122112121222222122211211121212212221112121112222121121121221221121111111111111111111111111", "positions_angstrom": [[5.747, 2.725, 7.523], [1.735, 3.892, 5.554], [0.318, 4.396, 7.7], [6.281, 3.046, 8.986], [6.294, 5.914, 7.383], [4.766, 3.712, 11.445], [1.431, 3.881, 9.959], [0.259, 4.372, 6.073], [9.318, 0.576, 5.292], [8.212, 5.507, 12.078], [5.131, 6.697, 5.287], [9.834, 8.767, 11.176], [0.636, 5.039, 9.133], [0.652, 2.207, 11.908], [8.843, 1.992, 5.952], [10.344, 5.91, 5.67], [7.461, 5.685, 8.485], [9.013, 8.357, 5.932], [1.593, 8.544, 7.656], [6.713, 8.955, 10.976], [6.5, 4.325, 5.332], [5.705, 8.944, 9.69], [10.14, 10.16, 12.048], [5.953, 2.95, 5.934], [1.629, 8.005, 9.165], [6.437, 7.646, 11.932], [3.918, 0.04, 8.519], [9.826, 5.428, 10.041], [9.779, 5.765, 11.644], [4.295, 8.96, 8.88], [9.634, 3.344, 5.462], [9.035, 6.769, 6.134], [1.346, 0.962, 8.325], [1.469, 3.62, 11.554], [5.707, 2.467, 12.097], [6.416, 5.857, 5.753], [0.419, 8.696, 9.981], [2.049, 9.017, 6.174], [6.825, 1.763, 9.819], [10.226, 0.905, 8.356], [6.991, 6.319, 9.889], [4.352, 7.884, 7.626], [3.193, 3.701, 6.282], [1.528, 6.388, 9.1], [6.787, 6.105, 11.496], [0.735, 9.336, 5.316], [3.064, 8.42, 9.818], [5.537, 5.098, 11.9], [9.304, 1.963, 7.521], [6.865, 1.455, 11.411], [8.743, 6.346, 7.707], [9.842, 10.011, 7.629], [0.513, 4.809, 12.244], [4.4, 3.028, 5.369], [8.312, 8.902, 10.603], [3.531, 5.275, 6.763], [4.994, 3.61, 9.842], [3.145, 3.614, 11.889], [7.236, 1.981, 5.617], [2.794, 10.474, 6.281], [9.833, 9.723, 6.029], [7.792, 6.409, 5.179], [9.9, 1.204, 11.481], [8.402, 1.717, 11.976], [3.943, 6.858, 6.389], [9.799, 1.078, 9.888], [7.516, 4.09, 8.802], [10.034, 7.35, 11.97], [2.828, 7.73, 5.576], [3.059, 2.506, 7.404], [2.815, 0.906, 7.634], [6.478, 10.407, 11.71], [9.081, 0.281, 20.842], [7.47, 3.438, 19.66], [0.374, 10.442, 19.119], [2.254, 2.736, 21.195], [0.49, 5.608, 24.391], [8.257, 8.983, 15.033], [9.465, 3.931, 19.206], [0.507, 1.331, 20.637], [2.241, 8.273, 23.286], [7.489, 5.609, 24.391], [3.87, 8.751, 16.155], [3.837, 5.579, 18.626], [7.49, 6.862, 22.807], [5.699, 0.315, 20.368], [9.239, 8.272, 23.289], [5.722, 2.705, 21.25], [7.487, 4.138, 23.003], [5.736, 3.022, 23.293], [0.488, 9.388, 23.003], [9.238, 4.461, 24.818], [7.49, 0.357, 24.397], [7.487, 1.611, 22.815], [6.484, 2.43, 17.628], [0.489, 0.356, 24.397], [5.744, 9.71, 24.818], [2.239, 4.459, 24.82], [2.221, 4.044, 19.506], [2.49, 0.271, 20.42], [7.492, 9.39, 23.0], [0.686, 2.716, 19.218], [7.383, 6.715, 20.742], [0.579, 5.207, 19.258], [5.734, 1.654, 24.769], [7.442, 8.186, 19.37], [2.237, 6.902, 24.759], [0.434, 6.584, 20.702], [5.739, 6.904, 24.761], [3.988, 5.609, 24.389], [5.723, 4.061, 18.875], [3.986, 4.136, 23.001], [9.237, 9.708, 24.821], [9.241, 1.652, 24.769], [2.004, 9.153, 19.184], [2.212, 8.04, 21.056], [5.818, 9.359, 18.927], [2.236, 1.649, 24.772], [9.226, 9.258, 19.486], [5.736, 4.463, 24.815], [4.055, 1.535, 20.724], [5.704, 5.538, 20.403], [4.074, 8.402, 19.227], [2.237, 3.019, 23.296], [0.489, 6.861, 22.806], [3.989, 6.862, 22.806], [2.242, 9.707, 24.816], [9.048, 4.952, 17.478], [9.241, 6.902, 24.763], [9.368, 2.745, 21.114], [2.426, 5.524, 20.882], [0.489, 1.609, 22.814], [9.017, 5.548, 20.544], [5.69, 7.986, 21.226], [9.237, 3.021, 23.295], [4.019, 6.852, 20.627], [3.986, 1.61, 22.814], [5.742, 8.273, 23.287], [9.218, 8.012, 21.21], [3.991, 0.356, 24.396], [3.994, 9.389, 23.002], [2.087, 7.685, 17.626], [7.488, 1.654, 20.695], [0.489, 4.136, 23.004], [2.657, 7.711, 16.235], [6.569, 8.76, 17.008], [7.575, 0.432, 18.679], [7.774, 5.422, 16.78], [8.078, 6.876, 16.248], [3.677, 10.319, 16.609], [3.764, 0.714, 15.422], [5.815, 2.493, 15.121], [6.721, 5.589, 17.912], [3.506, 5.098, 17.157], [0.313, 7.978, 19.307], [4.691, 4.231, 16.787], [7.764, 1.544, 17.535], [2.214, 4.342, 17.298], [1.697, 7.98, 15.135], [7.93, 8.46, 16.398], [2.317, 10.303, 17.327], [0.004, 10.124, 15.533], [7.333, 4.587, 15.624], [4.007, 2.924, 19.235], [9.046, 2.244, 17.967], [4.759, 0.092, 17.658], [7.874, 1.017, 16.131], [9.07, 8.923, 17.369], [3.435, 6.295, 16.103]]}, "structure_after_r2SCAN": {"cell_angstrom": [10.5, 10.5, 30.0], "elements": "O O O Si O Si O Si O O O Si Si O Si O Si O O Si O O O Si Si O O O Si Si O Si O Si O Si O Si O Si O O Si O Si O O O O Si O O O O O O O O O O Si O Si O Si O O O O O Si O O O O O Hf O Hf Hf Hf Hf O O O O Hf O O Hf O O Hf O O Hf O O Hf O O O Hf O O O O Hf O Hf Hf O O O Hf O Hf O Hf O Hf O O Hf O O O O O O O O O O Hf Hf O Hf O Hf O O Hf O P O O P O P O Ba O P O O P O O P O Ba O O O O O O O", "tags": "0001011001011100000101101101110001101010100110110100101011000011010100011111211122112121222222122211211121212212221112121112222121121121221221121111111111111111111111111", "positions_angstrom": [[5.747, 2.725, 7.523], [1.735, 3.892, 5.554], [0.318, 4.396, 7.7], [6.28, 3.048, 8.995], [6.294, 5.914, 7.383], [4.773, 3.7, 11.465], [1.427, 3.869, 9.951], [0.259, 4.372, 6.073], [9.318, 0.576, 5.292], [8.214, 5.484, 12.03], [5.131, 6.697, 5.287], [9.822, 8.75, 11.138], [0.648, 5.037, 9.138], [0.668, 2.178, 11.873], [8.843, 1.992, 5.952], [10.344, 5.91, 5.67], [7.461, 5.685, 8.485], [9.013, 8.357, 5.932], [1.593, 8.544, 7.656], [6.72, 8.947, 10.949], [6.5, 4.325, 5.332], [5.708, 8.97, 9.671], [10.118, 10.124, 12.022], [5.953, 2.95, 5.934], [1.639, 7.982, 9.158], [6.427, 7.656, 11.905], [3.918, 0.04, 8.519], [9.85, 5.478, 10.028], [9.782, 5.754, 11.652], [4.292, 8.963, 8.878], [9.634, 3.344, 5.462], [9.035, 6.769, 6.134], [1.346, 0.962, 8.325], [1.473, 3.603, 11.551], [5.679, 2.407, 12.053], [6.416, 5.857, 5.753], [0.414, 8.655, 9.956], [2.049, 9.017, 6.174], [6.837, 1.748, 9.793], [10.226, 0.905, 8.356], [6.992, 6.329, 9.879], [4.352, 7.884, 7.626], [3.193, 3.701, 6.282], [1.566, 6.37, 9.062], [6.791, 6.103, 11.498], [0.735, 9.336, 5.316], [3.065, 8.418, 9.81], [5.55, 5.09, 11.876], [9.304, 1.963, 7.521], [6.883, 1.465, 11.392], [8.743, 6.346, 7.707], [9.842, 10.011, 7.629], [0.503, 4.784, 12.209], [4.4, 3.028, 5.369], [8.307, 8.89, 10.55], [3.531, 5.275, 6.763], [5.004, 3.606, 9.849], [3.145, 3.594, 11.868], [7.236, 1.981, 5.617], [2.794, 10.474, 6.281], [9.833, 9.723, 6.029], [7.792, 6.409, 5.179], [9.911, 1.185, 11.484], [8.413, 1.707, 11.938], [3.943, 6.858, 6.389], [9.807, 1.046, 9.884], [7.516, 4.09, 8.802], [10.024, 7.36, 11.983], [2.828, 7.73, 5.576], [3.059, 2.506, 7.404], [2.815, 0.906, 7.634], [6.49, 10.399, 11.721], [8.737, -1.519, 20.237], [7.134, 1.636, 19.067], [0.052, 8.642, 18.524], [1.936, 0.949, 20.613], [0.173, 3.785, 23.826], [8.104, 7.184, 14.46], [9.144, 2.132, 18.619], [0.18, -0.466, 20.058], [1.924, 6.449, 22.722], [7.172, 3.786, 23.826], [3.494, 6.921, 15.537], [3.526, 3.788, 17.975], [7.173, 5.038, 22.243], [5.347, -1.455, 19.666], [8.922, 6.449, 22.724], [5.408, 0.878, 20.693], [7.17, 2.314, 22.438], [5.419, 1.198, 22.728], [0.171, 7.564, 22.439], [8.921, 2.638, 24.254], [7.174, -1.467, 23.832], [7.17, -0.213, 22.251], [6.178, 0.663, 17.007], [0.172, -1.468, 23.833], [5.427, 7.886, 24.254], [1.922, 2.636, 24.256], [1.909, 2.244, 18.924], [2.156, -1.51, 19.868], [7.175, 7.567, 22.435], [0.371, 0.911, 18.638], [7.062, 4.941, 20.179], [0.258, 3.399, 18.692], [5.417, -0.17, 24.205], [7.081, 6.433, 18.805], [1.92, 5.078, 24.194], [0.118, 4.767, 20.136], [5.422, 5.081, 24.196], [3.671, 3.785, 23.824], [5.413, 2.294, 18.236], [3.669, 2.312, 22.436], [8.92, 7.884, 24.257], [8.924, -0.172, 24.205], [1.706, 7.363, 18.656], [1.924, 6.245, 20.484], [5.527, 7.61, 18.191], [1.919, -0.174, 24.207], [8.912, 7.436, 18.918], [5.419, 2.64, 24.25], [3.737, -0.249, 20.159], [5.4, 3.762, 19.756], [3.804, 6.669, 18.642], [1.92, 1.195, 22.731], [0.172, 5.037, 22.241], [3.672, 5.038, 22.241], [1.924, 7.883, 24.252], [8.74, 3.132, 16.873], [8.924, 5.079, 24.198], [9.04, 0.94, 20.522], [2.138, 3.738, 20.273], [0.172, -0.215, 22.249], [8.684, 3.754, 19.937], [5.375, 6.149, 20.693], [8.92, 1.197, 22.73], [3.726, 5.082, 20.056], [3.669, -0.214, 22.249], [5.425, 6.449, 22.722], [8.882, 6.197, 20.635], [3.674, -1.467, 23.832], [3.677, 7.565, 22.438], [1.794, 5.881, 17.109], [7.153, -0.14, 20.121], [0.172, 2.312, 22.439], [2.251, 5.91, 15.683], [6.326, 6.898, 16.337], [7.248, -1.363, 18.028], [7.485, 3.574, 16.119], [7.819, 5.021, 15.555], [3.328, 8.493, 15.939], [3.227, -1.152, 14.723], [5.386, 0.576, 14.575], [6.403, 3.774, 17.216], [3.15, 3.286, 16.534], [0.012, 6.184, 18.778], [4.335, 2.446, 16.112], [7.45, -0.231, 16.922], [1.878, 2.503, 16.706], [1.243, 6.241, 14.653], [7.71, 6.597, 15.778], [2.075, 8.523, 16.824], [-0.306, 8.584, 15.198], [7.073, 2.705, 14.981], [3.713, 1.148, 18.658], [8.741, 0.444, 17.356], [4.551, -1.683, 16.79], [7.562, -0.757, 15.517], [8.796, 7.034, 16.813], [2.99, 4.481, 15.476]]}, "run_times": ["melt and quench of 2 cells with the learned potential PET-MAD, 64 runs (169 atoms): 2,009 to 7,471 s each on 4 vCPUs (AMD EPYC, Intel Xeon).", "r²SCAN relaxation, 128 runs (169 atoms): 152 to 1,384 s each on 16 vCPUs (AMD EPYC, Intel Xeon).", "HSE06 single point, 4 runs (169 atoms): 619 to 763 s each on 16 vCPUs (AMD EPYC)."]}